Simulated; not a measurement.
{"formula": "Mn5CrO12", "space_group": "C2/m", "property": "infrared spectrum", "method": {"name": "r²SCAN+U+rVV10 (U = 1.7 eV on Mn and 1 eV on Cr), from the harmonic vibrations at Γ and the Born charges, with those charges from Berry phases, and with the electronic permittivity in HSE06", "program": "dft", "known_error": "In our tests of r²SCAN on 200 measured infrared and Raman lines of 41 crystals, half of the frequencies were within 1.6% and nine in ten within 7%, soft ones worst, but no intensity was compared with a measurement; none of those tests was on a magnet."}, "notes": ["In our tests HSE06's electronic permittivity was 5% below the measured one in MnO, and 7 to 25% below PBEsol+U's in four oxides.", "By symmetry, the optical modes are 12Ag + 12Bg, seen in Raman spectra alone; and 11Au + 16Bu, seen in infrared spectra alone.", "Only a few kinds of bond are examined in naming a mode's motion, so it may also stretch others.", "The lines are at their harmonic, transverse frequencies. Stability away from Γ wasn't calculated. Intensities are areas, averaged over directions and for a mole of the formula as it's written. A relative one has the largest as 100, and is null where symmetry forbids the line. Brackets give the direction of the field that is absorbed. Only the main shares of the kinetic energy are given.", "The remaining notes are on the crystal's structure and ground state.", "In our tests on oxides, the gap in r²SCAN with a U missed measured ones by 0.5 eV on average, and was about as often too wide as too narrow.", "r²SCAN+U+rVV10 can choose the wrong magnetic order, or give one to a crystal that really has none."], "caution": "Some of these results are doubtful; see the notes after them.", "structure": {"cell": {"a": 4.967, "b": 8.604, "c": 8.951, "beta": 100.66}, "sites": [["Mn", "2a", 0, 0, 0], ["Mn", "4g", 0, 0.3333, 0], ["Mn", "4h", 0, 0.1667, 0.5], ["Cr", "2d", 0, 0.5, 0.5], ["O", "4i", 0.1293, 0, 0.3927], ["O", "4i", 0.2977, 0, 0.8927], ["O", "8j", 0.2025, 0.1666, 0.1073], ["O", "8j", 0.1317, 0.3325, 0.3927]], "relaxed_in": "r²SCAN+U+rVV10 (U = 1.7 eV on Mn and 1 eV on Cr)", "starting_structure": "a calculated one from the Alexandria database"}, "values": {"infrared_active_lines": 27, "strongest_line_cm-1": 463, "its_intensity_km_per_mol": 7943, "total_intensity_km_per_mol": 20061, "highest_polar_longitudinal_frequency_cm-1": 731, "lines": [{"frequency_cm-1": 40, "symmetry": "Bu (⊥ b)", "relative_intensity": 0, "raman_active": false, "kinetic_energy": "Mn 54%, O 36%"}, {"frequency_cm-1": 40, "symmetry": "Au (∥ b)", "relative_intensity": 0, "raman_active": false, "kinetic_energy": "Mn 54%, O 36%"}, {"frequency_cm-1": 80, "symmetry": "Bu (⊥ b)", "relative_intensity": 0, "raman_active": false, "kinetic_energy": "Mn 54%, O 36%"}, {"frequency_cm-1": 157, "symmetry": "Bu (⊥ b)", "relative_intensity": 0, "raman_active": false, "kinetic_energy": "Cr 67%, Mn 26%"}, {"frequency_cm-1": 211, "symmetry": "Bg", "relative_intensity": null, "raman_active": true, "kinetic_energy": "Mn 78%, O 22%"}, {"frequency_cm-1": 213, "symmetry": "Bu (⊥ b)", "relative_intensity": 0, "raman_active": false, "kinetic_energy": "Mn 81%, O 19%"}, {"frequency_cm-1": 223, "symmetry": "Bg", "relative_intensity": null, "raman_active": true, "kinetic_energy": "Mn 86%"}, {"frequency_cm-1": 262, "symmetry": "Ag", "relative_intensity": null, "raman_active": true, "kinetic_energy": "O 62%, Mn 38%"}, {"frequency_cm-1": 263, "symmetry": "Bg", "relative_intensity": null, "raman_active": true, "kinetic_energy": "O 60%, Mn 40%"}, {"frequency_cm-1": 390, "symmetry": "Bu (⊥ b)", "relative_intensity": 2, "raman_active": false, "kinetic_energy": "Cr 53%, O 29%, Mn 18%"}, {"frequency_cm-1": 390, "symmetry": "Au (∥ b)", "relative_intensity": 2, "raman_active": false, "kinetic_energy": "Cr 54%, O 28%, Mn 18%"}, {"frequency_cm-1": 398, "symmetry": "Bu (⊥ b)", "relative_intensity": 0, "raman_active": false, "kinetic_energy": "O 93%", "motion": "stretches Cr–O"}, {"frequency_cm-1": 407, "symmetry": "Ag", "relative_intensity": null, "raman_active": true, "kinetic_energy": "Mn 82%, O 18%"}, {"frequency_cm-1": 407, "symmetry": "Bu (⊥ b)", "relative_intensity": 0, "raman_active": false, "kinetic_energy": "Mn 82%, O 18%"}, {"frequency_cm-1": 407, "symmetry": "Au (∥ b)", "relative_intensity": 0, "raman_active": false, "kinetic_energy": "Mn 82%, O 18%"}, {"frequency_cm-1": 407, "symmetry": "Bg", "relative_intensity": null, "raman_active": true, "kinetic_energy": "Mn 82%, O 18%"}, {"frequency_cm-1": 443, "symmetry": "Bg", "relative_intensity": null, "raman_active": true, "kinetic_energy": "O 85%, Mn 15%", "motion": "stretches Mn–O"}, {"frequency_cm-1": 444, "symmetry": "Bg", "relative_intensity": null, "raman_active": true, "kinetic_energy": "O 56%, Mn 44%"}, {"frequency_cm-1": 445, "symmetry": "Ag", "relative_intensity": null, "raman_active": true, "kinetic_energy": "Mn 51%, O 49%"}, {"frequency_cm-1": 447, "symmetry": "Bu (⊥ b)", "relative_intensity": 0, "raman_active": false, "kinetic_energy": "O 80%, Mn 19%", "motion": "stretches Mn–O"}, {"frequency_cm-1": 449, "symmetry": "Bg", "relative_intensity": null, "raman_active": true, "kinetic_energy": "O 75%, Mn 25%", "motion": "stretches Mn–O"}, {"frequency_cm-1": 463, "symmetry": "Bu (⊥ b)", "relative_intensity": 98, "raman_active": false, "kinetic_energy": "O 64%, Mn 32%", "motion": "stretches Mn–O"}, {"frequency_cm-1": 463, "symmetry": "Au (∥ b)", "relative_intensity": 100, "raman_active": false, "kinetic_energy": "O 64%, Mn 32%", "motion": "stretches Mn–O"}, {"frequency_cm-1": 469, "symmetry": "Au (∥ b)", "relative_intensity": 18, "raman_active": false, "kinetic_energy": "O 65%, Mn 35%", "motion": "stretches Mn–O"}, {"frequency_cm-1": 469, "symmetry": "Bu (⊥ b)", "relative_intensity": 19, "raman_active": false, "kinetic_energy": "O 64%, Mn 35%", "motion": "stretches Mn–O"}, {"frequency_cm-1": 476, "symmetry": "Au (∥ b)", "relative_intensity": 0, "raman_active": false, "kinetic_energy": "O 94%"}, {"frequency_cm-1": 477, "symmetry": "Bu (⊥ b)", "relative_intensity": 0, "raman_active": false, "kinetic_energy": "O 94%"}, {"frequency_cm-1": 478, "symmetry": "Ag", "relative_intensity": null, "raman_active": true, "kinetic_energy": "O 96%"}, {"frequency_cm-1": 478, "symmetry": "Bg", "relative_intensity": null, "raman_active": true, "kinetic_energy": "O 96%"}, {"frequency_cm-1": 483, "symmetry": "Au (∥ b)", "relative_intensity": 2, "raman_active": false, "kinetic_energy": "O 89%"}, {"frequency_cm-1": 484, "symmetry": "Bu (⊥ b)", "relative_intensity": 2, "raman_active": false, "kinetic_energy": "O 89%"}, {"frequency_cm-1": 529, "symmetry": "Ag", "relative_intensity": null, "raman_active": true, "kinetic_energy": "O 100%", "motion": "stretches Mn–O"}, {"frequency_cm-1": 529, "symmetry": "Bg", "relative_intensity": null, "raman_active": true, "kinetic_energy": "O 100%", "motion": "stretches Mn–O"}, {"frequency_cm-1": 534, "symmetry": "Bg", "relative_intensity": null, "raman_active": true, "kinetic_energy": "O 100%", "motion": "stretches Mn–O"}, {"frequency_cm-1": 534, "symmetry": "Ag", "relative_intensity": null, "raman_active": true, "kinetic_energy": "O 100%", "motion": "stretches Mn–O"}, {"frequency_cm-1": 573, "symmetry": "Au (∥ b)", "relative_intensity": 0, "raman_active": false, "kinetic_energy": "O 84%", "motion": "stretches Cr–O and Mn–O"}, {"frequency_cm-1": 574, "symmetry": "Bu (⊥ b)", "relative_intensity": 0, "raman_active": false, "kinetic_energy": "O 84%", "motion": "stretches Cr–O and Mn–O"}, {"frequency_cm-1": 577, "symmetry": "Ag", "relative_intensity": null, "raman_active": true, "kinetic_energy": "O 89%", "motion": "stretches Mn–O"}, {"frequency_cm-1": 578, "symmetry": "Bg", "relative_intensity": null, "raman_active": true, "kinetic_energy": "O 89%", "motion": "stretches Mn–O"}, {"frequency_cm-1": 587, "symmetry": "Ag", "relative_intensity": null, "raman_active": true, "kinetic_energy": "O 87%", "motion": "stretches Mn–O"}, {"frequency_cm-1": 587, "symmetry": "Bg", "relative_intensity": null, "raman_active": true, "kinetic_energy": "O 87%", "motion": "stretches Mn–O"}, {"frequency_cm-1": 587, "symmetry": "Ag", "relative_intensity": null, "raman_active": true, "kinetic_energy": "O 100%"}, {"frequency_cm-1": 587, "symmetry": "Au (∥ b)", "relative_intensity": 0, "raman_active": false, "kinetic_energy": "O 86%", "motion": "stretches Mn–O"}, {"frequency_cm-1": 588, "symmetry": "Bu (⊥ b)", "relative_intensity": 0, "raman_active": false, "kinetic_energy": "O 86%", "motion": "stretches Mn–O"}, {"frequency_cm-1": 598, "symmetry": "Ag", "relative_intensity": null, "raman_active": true, "kinetic_energy": "O 100%"}, {"frequency_cm-1": 605, "symmetry": "Bu (⊥ b)", "relative_intensity": 7, "raman_active": false, "kinetic_energy": "O 63%, Mn 34%", "motion": "stretches Mn–O"}, {"frequency_cm-1": 615, "symmetry": "Au (∥ b)", "relative_intensity": 0, "raman_active": false, "kinetic_energy": "O 100%", "motion": "stretches Mn–O"}, {"frequency_cm-1": 615, "symmetry": "Ag", "relative_intensity": null, "raman_active": true, "kinetic_energy": "O 100%", "motion": "stretches Mn–O"}, {"frequency_cm-1": 618, "symmetry": "Au (∥ b)", "relative_intensity": 0, "raman_active": false, "kinetic_energy": "O 100%", "motion": "stretches Mn–O"}, {"frequency_cm-1": 624, "symmetry": "Ag", "relative_intensity": null, "raman_active": true, "kinetic_energy": "O 100%", "motion": "stretches Cr–O"}, {"frequency_cm-1": 650, "symmetry": "Bu (⊥ b)", "relative_intensity": 0, "raman_active": false, "kinetic_energy": "O 64%, Mn 33%", "motion": "stretches Mn–O"}]}, "ground_state": {"method": "r²SCAN+U+rVV10", "program": "dft", "energy_above_hull_meV_per_atom": 104, "magnetic_order": "ferromagnetic"}, "notes_on_the_results": {"notes": ["The second strongest line, at 463 cm⁻¹, is 98% as strong as the strongest, so a small error could make them change places.", "The Born charges, as means over directions and each element's atoms, are 4.17 for Mn, 5.14 for Cr and −2.17 for O. A line's dipole needn't follow from the mean Born charges, since their principal values run from 1.28 to 5.70 for Mn, from 2.19 to 6.62 for Cr and from −3.03 to −0.65 for O."]}, "run_times": {"this_property": ["r²SCAN+U+rVV10 finite-difference Γ-point phonons with their ground state (18 atoms, 245 k-points, spin-polarised): 12 min on 16 vCPUs (AMD EPYC).", "r²SCAN+U+rVV10 single point with Berry-phase polarisation, 31 runs (18 atoms, 320 k-points, spin-polarised): 41 s to 2.8 min each on 16 vCPUs, summing to 51 min.", "HSE06 single point (18 atoms, 45 k-points, spin-polarised): 4.2 min on 16 vCPUs (Intel Xeon).", "HSE06 DFPT permittivity and Born charges with their ground state (18 atoms, 45 k-points, further k-points of its own for the field's response, spin-polarised): 6.0 min on 32 vCPUs (Intel Xeon).", "Together these used 21 vCPU-hours."]}}